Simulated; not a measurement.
{"formula": "Cu2ZnSnS4", "space_group": "I-4", "property": "band gap", "method": {"name": "HSE06, without phonons or spin–orbit coupling, but for the values that name the coupling", "program": "dft", "known_error": "In our tests on 80 compounds of Cu or Ag, HSE06 missed the measured gap by 0.35 eV on average, and was usually too narrow."}, "notes": ["The change that spin–orbit coupling makes to the gap is from HSE06 made self-consistent with it."], "values": {"band_gap_eV": 1.31, "gap_type": "direct", "valence_top_at": "Γ", "conduction_bottom_at": "Γ", "least_direct_gap_eV": 1.31, "band_gap_with_spin_orbit_eV": 1.31, "least_direct_gap_with_spin_orbit_eV": 1.31}, "structure": {"cell": {"a": 5.414, "c": 10.821}, "sites": [["Cu", "2a", 0, 0, 0], ["Cu", "2c", 0, 0.5, 0.25], ["Zn", "2b", 0, 0, 0.5], ["Sn", "2d", 0, 0.5, 0.75], ["S", "8g", 0.2423, 0.2642, 0.3791]], "relaxed_in": "r²SCAN", "starting_structure": "a measured one from the Crystallography Open Database"}, "ground_state": {"method": "r²SCAN", "program": "dft", "energy_above_hull_meV_per_atom": 2, "band_gap_eV": 0.48, "band_gap_with_spin_orbit_eV": 0.47, "magnetic_order": "none"}, "run_times": {"this_property": ["HSE06 single point with band energies (8 atoms, 5×5×5 k-mesh, bands at 1 k-point): 51 s on 16 vCPUs (Intel Xeon).", "HSE06 single point (8 atoms, 3×3×3 k-mesh): 13 s on 16 vCPUs (AMD EPYC).", "HSE06+SOC single point (8 atoms, 3×3×3 k-mesh): 40 s on 16 vCPUs (AMD EPYC).", "Together these used 28 vCPU-minutes."]}}